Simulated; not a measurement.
{"formula": "Tl2Ag2SnTe4", "space_group": "Fmm2", "property": "relaxed structure and formation energy", "method": {"name": "r²SCAN+rVV10", "program": "our DFT code"}, "notes": ["A learned potential took the relaxation's first steps, and DFT finished it. No distortion of lower symmetry was looked for, except any that an order of spins or orbitals brings, so the crystal may be unstable against one.", "The values with spin–orbit coupling rest on a further run, with no atom moved. All the others leave it out. In our tests on six compounds, our DFT code and VASP differed by 0.01 eV per atom on average in the coupling's effect on the formation energy.", "The hull is built from a list of measured and predicted phases of these elements, in the same method. Most of those were relaxed by a learned potential and then loosely by DFT, which in a few left the potential's cell as it was.", "In our tests the cohesive energies of 22 transition metals missed by 0.4 eV per atom on average, and a compound carries its elements' errors in proportion.", "Without spin–orbit coupling, which lowers free atoms of Tl, Pb, Bi and Po, the cohesive energy is too high.", "A label such as Te1 counts that element's sites, in the structure's order.", "The formation energy is relative to hcp Tl, fcc Ag, grey Sn and trigonal Te.", "Our list of phases has no other structure of this formula, so none was compared.", "r²SCAN+rVV10 puts Cu's and Ag's filled d levels too high, so such a compound's gap is typically 0.6 to 1.1 eV too narrow, and can close."], "caution": "Some of these results are doubtful; see the notes after them.", "values": {"formation_energy_eV_per_atom": -0.238, "energy_above_hull_meV_per_atom": 5, "cohesive_energy_eV_per_atom": 2.96, "band_gap_eV": 0.51, "gap_is_direct": false, "least_direct_gap_eV": 0.74, "density_g_per_cm3": 7.54, "volume_Å3_per_atom": 30.67, "magnetic_order": "none", "formation_energy_with_spin_orbit_eV_per_atom": -0.205, "band_gap_with_spin_orbit_eV": 0.42, "least_direct_gap_with_spin_orbit_eV": 0.58, "dimensions_of_bonding": 3, "is_polar": true, "nearest_neighbours_Å": {"Ag–Te": 2.76, "Sn–Te": 2.77, "Tl–Ag": 3.49}, "neighbours": {"Tl": "2 Ag at 3.49 Å, 6 Te (2 at 3.60, 2 at 3.61 and 2 at 3.64 Å) and 2 Tl at 3.75 Å [2 more Te at 3.84 Å]", "Ag": "4 Te (1 at 2.76, 1 at 2.84 and 2 at 2.92 Å), 1 Ag at 2.82 Å, 1 Sn at 3.45 Å and 2 Tl at 3.49 Å", "Sn": "4 Te (2 at 2.77 and 2 at 2.79 Å) [SnTe₄ tetrahedron, angles 101 to 113°]", "Te1": "2 Ag at 2.76 and 2.84 Å, 1 Sn at 2.77 Å and 4 Tl (2 at 3.61 and 2 at 3.64 Å)", "Te2": "1 Sn at 2.79 Å, 2 Ag at 2.92 Å and 2 Tl at 3.60 Å"}, "lowest_mixture_of_other_formulas": [{"formula": "Tl2SnTe3", "space_group": "Pnma", "share_of_atoms": 0.5, "formation_energy_eV_per_atom": -0.316, "structure_is_from": "the Materials Project"}, {"formula": "Tl4Ag18Te11", "space_group": "I4mm", "share_of_atoms": 0.367, "formation_energy_eV_per_atom": -0.154, "structure_is_from": "the Materials Project"}, {"formula": "AgSnTe2", "space_group": "R-3m", "share_of_atoms": 0.089, "formation_energy_eV_per_atom": -0.208, "structure_is_by_analogy": true}, {"formula": "Tl2SnTe5", "space_group": "I4/mcm", "share_of_atoms": 0.044, "formation_energy_eV_per_atom": -0.237, "structure_is_from": "the Materials Project"}], "energy_above_that_mixture_meV_per_atom": 5}, "structure": {"cell": {"a": 11.859, "b": 12.409, "c": 7.504}, "sites": [["Tl", "8b", 0.25, 0.25, 0], ["Ag", "8c", 0, 0.1136, 0.099], ["Sn", "4a", 0, 0, 0.5185], ["Te", "8c", 0, 0.1759, 0.7465], ["Te", "8d", 0.1819, 0, 0.2827]], "relaxed_in": "r²SCAN+rVV10", "before_relaxation": {"source": "a calculated one, made by putting other elements into a structure from the Materials Project or the Crystallography Open Database and relaxing it with the learned potential PET-OMat", "space_group": "Fmm2", "cell": {"a": 12.224, "b": 12.587, "c": 7.641}, "sites": [["Tl", "8b", 0.25, 0.25, 0], ["Ag", "8c", 0, 0.1136, 0.1053], ["Sn", "4a", 0, 0, 0.5308], ["Te", "8c", 0, 0.1772, 0.7548], ["Te", "8d", 0.1756, 0, 0.2911]]}}, "notes_on_the_results": {"notes": ["With a gap as narrow as this crystal's, r²SCAN+rVV10 can put the wrong valley lowest, as it does in Ge.", "Through its 6 Te, Tl shares edges with 4 Tl, 4 Ag and 2 Sn, and corners with 6 Tl (Tl–Te–Tl 119 to 151°), 4 Ag and 2 Sn. Through its 4 Te, Ag shares edges with 4 Tl, 1 Ag and 1 Sn, and corners with 4 Tl, 2 Ag (Ag–Te–Ag 129°) and 2 Sn. Through its 4 Te, Sn shares edges with 4 Tl and 2 Ag, and corners with 4 Tl and 4 Ag.", "No moments survive from a start with parallel spins.", "The band gap is indirect, from the zone-boundary point k = (1, 1, 0) to a point near k = (1, 0, 0.24). The least direct gap lies at a point near k = (0, 0, 0.86). Here k is in the reciprocal axes of the conventional cell.", "Spin–orbit coupling changes the gap by at most a third, and on average narrows the direct gaps by under a third of the least one, so the bands are taken not to be inverted by it."], "on_the_method": {"known_error": "On compounds with a large volume per atom in our tests, it missed measured formation enthalpies by 0.06 eV per atom and volumes by 1.7% on average. Its competing phases and elements may have used any of our builds. Put on one zero, their energies agreed within 0.13 meV per atom in nine of ten, but about one magnetic run in fifty ended in another state."}}, "run_times": {"relaxation_and_ground_state": ["Our DFT code, r²SCAN+rVV10 single point, 3 runs (9 atoms): from 21 s (45 k-points) to 58 s (6×6×6 k-mesh) on 4 vCPUs (Intel Xeon), summing to 2.0 min.", "Our DFT code, r²SCAN+rVV10 relaxation, 2 runs (9 atoms): 21 s (189 k-points, 2 steps) and 22 s (4×4×4 k-mesh, 7 steps) on 16 vCPUs (Intel Xeon).", "Our DFT code, r²SCAN+rVV10 single point with band energies (9 atoms, 105 k-points, bands at 97 k-points): 17 s on 16 vCPUs (Intel Xeon).", "Our DFT code, r²SCAN+rVV10 single point with band energies, 3 runs (9 atoms, 105 k-points): from 28 s (bands at 10 k-points) to 41 s (bands at 20 k-points) on 4 vCPUs (Intel Xeon), summing to 1.8 min.", "Our DFT code, r²SCAN+rVV10+SOC single point with band energies, 2 runs (9 atoms, 45 k-points): 21 s (bands at 12 k-points) and 30 s (with a search for the band edges over many further k-points) on 16 vCPUs (Intel Xeon).", "Together these used 45 vCPU-minutes."]}}